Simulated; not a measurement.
{"material": "amorphous SiO₂/largely crystalline HfO₂ with an oxide layer of 75% Ge and 25% Po", "family": "dipole layers between amorphous silica and largely crystalline hafnia", "design": {"dopant": "Po", "codopant": "Ge", "share": 75}, "added_cations_1e14_per_cm2": {"Ge": 5.44, "Po": 1.81}, "method": "Learned potentials made this structure. NEP89 quenched the two films, and PET-MAD relaxed them, and then, with every mass set to 25 u, melted the middle of the stack at 5000 K, held it at 3200 K for 4.5 ps, cooled it to 1400 K in 9 ps and then to 100 K, and relaxed it. r²SCAN at 500 eV (PAW, Γ point, dipole correction) then relaxed it for up to 12 steps, towards 0.12 eV/Å. Atoms tagged 0 stayed where the potentials put them, and those tagged 2 moved as one body. The undoped stacks' and crystalline oxides' values were calculated beforehand in the DFT code, with the same PAW files. A threshold shift is the vacuum step of a blank, which is the same stack with a layer of HfO₂, less this stack's.", "check_against_measurements": "This method missed its check: for six elements, differences between mean shifts were 0.32 V off, where 0.25 was allowed and predicting no change gives 0.44. That supports a large change's direction, and not its size. The other quantities are unchecked. No measured shift was compared for Ge. No measured shift was compared for Po.", "limits": "There is no silicon channel, gate metal or fixed charge, and the layer was put at the interface by hand. The potentials have no explicit long-range electrostatics. PET-MAD's energies favour large dipoles more than r²SCAN's do, so it probably exaggerates differences between layers. The slab's free faces can set its gap. The melt's height is fixed by an assumed volume for each oxide, which the added thickness mostly repeats.", "note": "This is one small glass. Its step scatters from glass to glass by 0.6 to 1.2 V, depending on the layer, so only the mean of many is a prediction. A state's shares are as the DFT code divides it among the atoms, and another division would give other shares.", "zero_of_the_shifts": "The blank only adds HfO₂ to HfO₂, which should shift nothing, yet its vacuum step lies 0.26 ± 0.05 V from that of the stack with no layer, for an unknown cause. So the zero of these shifts is unsure by about that much, and those from the blank were mostly more negative than the measured ones.", "threshold_shift_of_all_cells_V": {"mean": -0.609, "standard_error": 0.074, "cells": 126, "mean_from_the_stack_with_no_layer": -0.348}, "r2SCAN": {"vacuum_step_hafnia_less_silica_eV": -1.127, "slab_gap_eV": 3.203, "highest_filled_state_shares": {"Si": 0.0, "O": 0.93, "Hf": 0.04, "Ge": 0.0, "Po": 0.02}, "lowest_empty_state_shares": {"Si": 0.01, "O": 0.45, "Hf": 0.02, "Ge": 0.07, "Po": 0.45}, "threshold_shift_V": -0.399, "largest_force_left_eV_per_angstrom": 0.088, "dopants": {"Ge": {"effective_coordination_number": 3.98, "oxygen_bond_angstrom": 1.753, "share_of_its_oxygens_on_Si": 0.27, "share_of_its_oxygens_on_Hf": 0.5}, "Po": {"effective_coordination_number": 3.52, "oxygen_bond_angstrom": 2.053, "share_of_its_oxygens_on_Si": 0.0, "share_of_its_oxygens_on_Hf": 0.57}}, "Si_O_Si_bridges": 43, "oxygens_on_one_Si": 10, "O_O_bonds": 0}, "structure_from_the_learned_potentials": {"cell_angstrom": [10.5, 10.5, 29.0], "elements": "Si Si O O Si O Si O Si Si O O O O O O Si O O Si O O Si O O O O O Si O O O O Si O O Si Si O O Si O Si Si O O Si Si O O O O O O Si O O O O O O O Si O O Si O Si Si O O Si O O O Hf Hf O Hf Hf O Hf Hf O O O O O O Hf O O O O O O O O O Hf Hf O O O Hf Hf O O O Hf O O O O Hf O Hf O O Hf Hf O Hf Hf Hf Hf O O O O O Hf O Hf O O O O O Hf O O O Hf O O O O O Ge Ge O O Ge Po Ge Po O O O Ge Ge O O O O O O", "tags": "101011110001111000100001101100000001100111100011101010011100011000010001112212221112122122111221222121121112122221211122121121211122221121211122111111111111111111111111", "positions_angstrom": [[0.079, 3.642, 11.774], [3.743, 7.962, 6.06], [9.64, 4.876, 12.023], [6.683, 7.696, 7.955], [9.269, 6.418, 12.055], [1.244, 7.813, 9.369], [6.685, 1.184, 10.24], [2.725, 5.628, 9.113], [7.82, 4.75, 7.113], [2.595, 2.684, 7.389], [5.491, 1.182, 6.226], [1.132, 6.263, 15.769], [6.071, 2.315, 11.246], [8.159, 0.977, 10.832], [5.895, 10.274, 10.384], [7.615, 5.301, 8.631], [2.109, 6.927, 8.369], [10.08, 1.79, 8.226], [6.161, 6.955, 10.342], [6.416, 6.373, 8.839], [4.412, 10.348, 8.188], [3.906, 3.559, 7.708], [4.159, 0.345, 6.652], [5.642, 7.934, 12.882], [3.505, 10.148, 13.124], [9.396, 4.462, 6.949], [3.843, 1.305, 10.422], [3.626, 9.138, 10.62], [6.806, 7.455, 6.343], [1.114, 6.364, 7.237], [6.284, 1.548, 8.723], [2.072, 2.208, 8.825], [2.573, 7.153, 5.208], [4.028, 4.717, 8.829], [5.128, 5.672, 8.176], [10.464, 3.326, 10.199], [10.148, 8.096, 9.48], [6.64, 1.864, 7.157], [7.368, 5.939, 6.087], [1.634, 3.922, 12.108], [2.666, 3.548, 13.306], [7.665, 6.351, 12.314], [0.29, 10.185, 11.343], [9.496, 8.738, 6.415], [3.752, 9.564, 5.76], [1.523, 3.654, 6.716], [2.97, 8.981, 12.132], [0.597, 2.046, 9.458], [4.373, 3.99, 10.222], [0.493, 5.216, 5.02], [9.978, 7.052, 13.358], [6.892, 3.44, 6.88], [10.007, 2.511, 12.826], [9.544, 8.254, 7.976], [1.056, 6.641, 5.645], [9.558, 7.023, 10.547], [9.96, 9.552, 10.114], [0.868, 1.03, 10.687], [3.296, 7.754, 7.624], [2.926, 1.389, 6.499], [8.011, 1.134, 6.76], [8.592, 5.983, 16.637], [4.482, 2.638, 11.093], [10.473, 7.84, 5.463], [5.292, 7.533, 5.727], [9.605, 1.288, 6.732], [10.063, 10.273, 6.35], [4.363, 10.353, 9.838], [0.107, 3.94, 6.012], [7.954, 8.522, 5.873], [10.096, 2.412, 5.623], [6.731, 7.548, 11.76], [5.804, 2.338, 20.426], [0.208, 0.16, 17.912], [1.93, 4.074, 22.163], [8.649, 0.573, 23.545], [9.515, 7.192, 15.298], [4.648, 7.578, 21.97], [3.402, 0.575, 23.555], [6.063, 2.324, 22.444], [2.958, 4.85, 14.168], [1.999, 9.165, 17.611], [7.463, 6.046, 18.222], [9.9, 4.077, 21.959], [0.392, 9.327, 20.342], [9.899, 0.576, 21.963], [4.698, 2.328, 23.921], [5.588, 9.391, 20.133], [4.648, 0.579, 21.967], [0.816, 5.825, 22.445], [8.688, 2.38, 18.983], [3.653, 5.608, 19.468], [10.367, 8.915, 15.802], [9.897, 7.576, 21.96], [1.929, 7.577, 22.165], [3.862, 2.614, 18.918], [9.947, 2.328, 23.919], [7.507, 9.326, 23.969], [7.506, 5.821, 23.974], [4.609, 7.344, 19.728], [6.063, 9.325, 22.447], [5.439, 9.447, 15.378], [2.529, 3.695, 16.604], [2.256, 2.325, 23.98], [10.158, 7.453, 19.736], [9.91, 0.561, 19.839], [8.06, 10.177, 16.924], [2.257, 9.326, 23.979], [4.929, 1.685, 15.063], [3.401, 7.575, 23.556], [7.178, 0.575, 22.153], [4.648, 4.082, 21.969], [1.928, 0.575, 22.166], [6.453, 4.023, 18.316], [0.816, 2.325, 22.448], [0.512, 2.299, 20.3], [7.089, 9.372, 18.482], [6.066, 5.838, 20.312], [9.948, 9.321, 23.919], [8.652, 7.571, 23.546], [2.969, 6.795, 14.707], [7.505, 2.322, 23.968], [4.674, 0.744, 19.812], [4.934, 4.18, 19.818], [0.815, 9.324, 22.448], [3.804, 10.44, 15.026], [7.179, 4.075, 22.154], [9.831, 10.352, 12.647], [2.584, 0.645, 16.528], [8.731, 5.544, 19.634], [7.175, 7.573, 22.161], [3.401, 4.075, 23.556], [9.947, 5.822, 23.916], [8.651, 4.072, 23.544], [8.444, 7.864, 18.722], [0.664, 5.763, 20.362], [4.698, 5.826, 23.931], [6.014, 7.517, 18.215], [2.255, 5.826, 23.976], [10.084, 4.11, 19.769], [0.319, 4.283, 17.962], [7.487, 2.443, 16.301], [4.7, 9.328, 23.925], [6.061, 5.823, 22.452], [4.003, 2.95, 12.599], [2.99, 7.568, 12.92], [4.878, 6.735, 15.222], [3.388, 8.307, 18.606], [6.118, 0.902, 18.298], [5.988, 7.957, 14.645], [1.041, 4.626, 16.403], [7.693, 7.865, 14.898], [1.404, 9.203, 11.869], [9.694, 10.368, 16.451], [2.135, 2.094, 17.954], [8.152, 10.408, 12.26], [6.667, 2.311, 14.444], [7.23, 0.49, 13.644], [2.762, 8.683, 15.745], [7.717, 8.844, 11.662], [0.254, 2.375, 14.405], [7.168, 2.367, 18.074], [10.467, 3.908, 15.189], [0.733, 7.758, 18.17], [9.953, 1.175, 15.331], [2.857, 0.278, 19.041], [8.192, 10.228, 19.829], [1.995, 2.264, 14.121]]}, "structure_after_r2SCAN": {"cell_angstrom": [10.5, 10.5, 29.0], "elements": "Si Si O O Si O Si O Si Si O O O O O O Si O O Si O O Si O O O O O Si O O O O Si O O Si Si O O Si O Si Si O O Si Si O O O O O O Si O O O O O O O Si O O Si O Si Si O O Si O O O Hf Hf O Hf Hf O Hf Hf O O O O O O Hf O O O O O O O O O Hf Hf O O O Hf Hf O O O Hf O O O O Hf O Hf O O Hf Hf O Hf Hf Hf Hf O O O O O Hf O Hf O O O O O Hf O O O Hf O O O O O Ge Ge O O Ge Po Ge Po O O O Ge Ge O O O O O O", "tags": "101011110001111000100001101100000001100111100011101010011100011000010001112212221112122122111221222121121112122221211122121121211122221121211122111111111111111111111111", "positions_angstrom": [[0.14, 3.661, 11.687], [3.743, 7.962, 6.06], [9.792, 4.935, 12.01], [6.683, 7.696, 7.955], [9.312, 6.44, 11.982], [1.264, 7.827, 9.368], [6.718, 1.165, 10.219], [2.722, 5.624, 9.114], [7.82, 4.75, 7.113], [2.595, 2.684, 7.389], [5.491, 1.182, 6.226], [1.206, 6.264, 15.609], [6.134, 2.316, 11.218], [8.197, 0.938, 10.775], [5.91, 10.267, 10.385], [7.615, 5.301, 8.631], [2.109, 6.927, 8.369], [10.08, 1.79, 8.226], [6.152, 6.945, 10.338], [6.416, 6.373, 8.839], [4.412, 10.348, 8.188], [3.906, 3.559, 7.708], [4.159, 0.345, 6.652], [5.707, 7.921, 12.876], [3.664, 10.101, 13.029], [9.396, 4.462, 6.949], [3.877, 1.311, 10.407], [3.632, 9.118, 10.54], [6.806, 7.455, 6.343], [1.114, 6.364, 7.237], [6.284, 1.548, 8.723], [2.072, 2.208, 8.825], [2.573, 7.153, 5.208], [4.028, 4.717, 8.829], [5.128, 5.672, 8.176], [10.472, 3.377, 10.115], [10.167, 8.101, 9.459], [6.64, 1.864, 7.157], [7.368, 5.939, 6.087], [1.72, 3.842, 11.973], [2.725, 3.518, 13.21], [7.714, 6.318, 12.245], [0.317, 10.2, 11.343], [9.496, 8.738, 6.415], [3.752, 9.564, 5.76], [1.523, 3.654, 6.716], [3.025, 8.969, 12.065], [0.596, 2.06, 9.441], [4.412, 3.996, 10.211], [0.493, 5.216, 5.02], [10.011, 7.145, 13.247], [6.892, 3.44, 6.88], [10.024, 2.523, 12.696], [9.544, 8.254, 7.976], [1.056, 6.641, 5.645], [9.546, 7.0, 10.459], [10.0, 9.543, 10.122], [0.854, 1.058, 10.677], [3.296, 7.754, 7.624], [2.926, 1.389, 6.499], [8.011, 1.134, 6.76], [8.727, 5.885, 16.464], [4.546, 2.637, 11.061], [10.473, 7.84, 5.463], [5.292, 7.533, 5.727], [9.605, 1.288, 6.732], [10.063, 10.273, 6.35], [4.384, 10.356, 9.823], [0.107, 3.94, 6.012], [7.954, 8.522, 5.873], [10.096, 2.412, 5.623], [6.764, 7.524, 11.737], [5.954, 2.353, 20.162], [0.301, 0.188, 17.705], [2.081, 4.099, 21.903], [8.801, 0.598, 23.285], [9.617, 7.176, 15.196], [4.799, 7.604, 21.71], [3.554, 0.6, 23.295], [6.215, 2.349, 22.185], [2.974, 4.843, 14.042], [2.083, 9.194, 17.448], [7.565, 6.041, 18.017], [10.052, 4.102, 21.699], [0.53, 9.347, 20.079], [10.05, 0.601, 21.703], [4.85, 2.353, 23.661], [5.709, 9.411, 19.872], [4.8, 0.604, 21.707], [0.968, 5.85, 22.185], [8.796, 2.374, 18.78], [3.78, 5.632, 19.229], [10.462, 8.921, 15.635], [10.049, 7.601, 21.7], [2.08, 7.602, 21.905], [3.938, 2.641, 18.728], [10.098, 2.352, 23.659], [7.658, 9.351, 23.709], [7.657, 5.846, 23.714], [4.734, 7.359, 19.478], [6.215, 9.35, 22.187], [5.524, 9.401, 15.398], [2.643, 3.7, 16.431], [2.407, 2.35, 23.72], [10.253, 7.464, 19.497], [9.999, 0.578, 19.613], [8.146, 10.216, 16.701], [2.408, 9.351, 23.72], [4.994, 1.664, 15.005], [3.552, 7.6, 23.297], [7.33, 0.6, 21.893], [4.8, 4.107, 21.709], [2.08, 0.6, 21.907], [6.565, 4.024, 18.085], [0.967, 2.35, 22.188], [0.678, 2.317, 20.028], [7.182, 9.366, 18.225], [6.205, 5.852, 20.044], [10.099, 9.346, 23.659], [8.804, 7.596, 23.286], [3.036, 6.785, 14.587], [7.656, 2.348, 23.708], [4.783, 0.762, 19.578], [5.047, 4.193, 19.575], [0.966, 9.349, 22.188], [3.91, 10.404, 14.935], [7.33, 4.1, 21.895], [9.84, 10.348, 12.63], [2.652, 0.643, 16.356], [8.857, 5.567, 19.415], [7.326, 7.598, 21.901], [3.552, 4.1, 23.296], [10.099, 5.847, 23.656], [8.803, 4.097, 23.284], [8.551, 7.861, 18.444], [0.792, 5.781, 20.1], [4.85, 5.851, 23.671], [6.116, 7.516, 17.951], [2.407, 5.851, 23.716], [10.196, 4.128, 19.551], [0.434, 4.235, 17.748], [7.595, 2.462, 16.108], [4.852, 9.352, 23.666], [6.213, 5.848, 22.192], [4.102, 2.938, 12.577], [3.041, 7.525, 12.787], [4.934, 6.669, 15.14], [3.498, 8.34, 18.396], [6.209, 0.913, 18.055], [6.055, 7.918, 14.634], [1.155, 4.61, 16.204], [7.756, 7.816, 14.872], [1.463, 9.277, 11.895], [9.782, 10.373, 16.259], [2.212, 2.107, 17.776], [8.172, 10.37, 12.203], [6.692, 2.285, 14.327], [7.22, 0.466, 13.55], [2.835, 8.667, 15.579], [7.764, 8.801, 11.607], [0.309, 2.368, 14.247], [7.273, 2.368, 17.87], [10.561, 3.917, 15.003], [0.829, 7.753, 17.936], [9.99, 1.189, 15.163], [2.953, 0.307, 18.846], [8.314, 10.187, 19.575], [2.046, 2.22, 13.989]]}, "run_times": ["melt and quench of 2 cells with the learned potential PET-MAD, 64 runs (168 atoms): 3,401 to 5,595 s each on 4 vCPUs (AMD EPYC, Intel Xeon).", "r²SCAN relaxation, 128 runs (168 atoms): 415 to 2,333 s each on 16 vCPUs (AMD EPYC, Intel Xeon).", "HSE06 single point, 4 runs (168 atoms): 967 to 1,011 s each on 16 vCPUs (AMD EPYC)."]}